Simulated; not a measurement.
{"formula": "Zr8Rh3Ag", "space_group": "P4/mmm", "property": "plasma frequency and Fermi velocity", "method": {"name": "r²SCAN", "program": "The DFT code and BoltzTraP2 26.3.1", "known_error": "In our tests on 28 metals, its plasma frequencies missed the measured ones by 13% in the median and were mostly too high, most of all in the magnets Fe and FeSn, at 1.7 and 2.6 times the measured."}, "notes": ["BoltzTraP2 interpolated the bands from 1470 irreducible k-points. The sums over the Fermi surface are at 300 K, without spin–orbit coupling. The plasma frequency is Drude's, unscreened. All electrons are taken to have one mean free path λ, which isn't calculated. Correlations that make electrons heavier are left out."], "structure": {"cell": {"a": 3.297, "c": 21.868}, "sites": [["Zr", "2g", 0, 0, 0.1677], ["Zr", "2g", 0, 0, 0.3174], ["Zr", "2h", 0.5, 0.5, 0.0748], ["Zr", "2h", 0.5, 0.5, 0.412], ["Rh", "1a", 0, 0, 0], ["Rh", "2h", 0.5, 0.5, 0.2424], ["Ag", "1b", 0, 0, 0.5]], "relaxed_in": "r²SCAN", "starting_structure": "a calculated one, made by putting other elements into a structure from the Materials Project or the Crystallography Open Database and relaxing it with the learned potential PET-OMat"}, "values": {"plasma_frequency_eV": 3.41, "rms_fermi_velocity_1e5_m_per_s": 3.77, "resistivity_times_mean_free_path_1e-16_ohm_m2": 17.1, "lowest_plasma_frequency_eV": 2.13, "highest_plasma_frequency_eV": 3.9, "resistivity_times_mean_free_path_along_best_axis_1e-16_ohm_m2": 13.1, "resistivity_times_mean_free_path_along_worst_axis_1e-16_ohm_m2": 42.9}, "ground_state": {"method": "r²SCAN", "program": "dft", "energy_above_hull_meV_per_atom": 0, "magnetic_order": "none"}, "notes_on_the_results": {"notes": ["The plasma frequency is 3.90 eV in the ab plane and 2.13 along c, with a root mean square of 3.41. On their own k-mesh, these sums have 0.62 states per eV and atom at the Fermi level.", "The resistivity times λ is 13.1 × 10⁻¹⁶ Ω m² in the ab plane and 42.9 along c, with a harmonic mean of 17.1."]}, "run_times": {"this_property": ["r²SCAN single point with band energies (12 atoms, 196 k-points, bands at 56 k-points): 28 s on 4 vCPUs (AMD EPYC).", "r²SCAN single point with band energies, 9 runs (12 atoms, 196 k-points): from 13 s (bands at 108 k-points) to 34 s (bands at 735 k-points) on 16 vCPUs (AMD EPYC), summing to 4.0 min.", "BoltzTraP2, band interpolation and Boltzmann transport, 5 runs (12 atoms, 11 bands): from 5 s (56 irreducible k-points) to 20 s (1,470 irreducible k-points) on 4 vCPUs (AMD EPYC), summing to 45 s.", "Together these used 69 vCPU-minutes."]}}